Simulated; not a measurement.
{"formula": "Sb(HF2)F4", "space_group": "C2/m", "property": "orbital make-up of the electronic states", "method": {"name": "r²SCAN+rVV10, with Löwdin's projections of the states", "program": "our DFT code", "known_error": "In our tests on 61 crystals, our DFT code and VASP agreed within 0.05 eV on a centre and 1 point on a share nine times in ten, but another choice of orbitals often changes a share by 10 to 60% of itself, and typically moves a centre by 0.1 eV, or by 0.3 for an early metal's d and 0.7 for a metal's p."}, "notes": ["Our DFT code projects the states on free atoms' orbitals, made orthogonal by Löwdin's method, and our own script averages over energy, so counts and shares are approximate.", "A shell's centre is the mean energy of the middle 80% of its filled states, over all its element's atoms, and its marks are the means around their 10% and 90% points. Its count includes its share of the bonds, so a formally empty shell has one too.", "What a shell has below the lowest energy that is counted, as in the 2s bands of N, O and F, is left out, so its count can be short.", "Energies are from the valence-band top, and states are counted down to −12 eV, or −17 for Sb 5s. A shell may have gaps between its marks, so its centre is a mean and needn't be a level. Weight in a distant band can pull a mark far out, and the centre too.", "The shares of the highest filled and the lowest empty state are means over any states that are degenerate with them. Those within 0.3 eV can differ, since a flatter band nearby can outweigh that state.", "The rest of the states lies in shells that aren't named, such as most elements' outer s, or in no orbital, as between the atoms.", "These states are calculated without spin–orbit coupling, which would split Sb 5p.", "The remaining notes are on the crystal's structure and ground state.", "The gap of a halide in r²SCAN+rVV10 is typically 25 to 35% too narrow, by our tests."], "values": {"filled_shells": {"Sb 5s": {"electrons_per_atom": 0.6, "centre_eV": -7.23, "lower_mark_eV": -8.1, "upper_mark_eV": -5.4}, "Sb 5p": {"electrons_per_atom": 0.8, "centre_eV": -3.9, "lower_mark_eV": -6.2, "upper_mark_eV": -2.1}, "H 1s": {"electrons_per_atom": 0.3, "centre_eV": -7.31, "lower_mark_eV": -8.1, "upper_mark_eV": -5.1}, "F 2p": {"electrons_per_atom": 5.6, "centre_eV": -2.01, "lower_mark_eV": -5.1, "upper_mark_eV": -0.6}}, "shares_within_0.3_eV_of_the_valence_band_top_percent": {"F 2p": 100}, "shares_within_0.3_eV_of_the_conduction_band_bottom_percent": {"Sb 5s": 49, "F 2p": 34, "H 1s": 7, "Sb 5p": 1, "the rest": 9}, "shares_of_the_highest_filled_state_percent": {"F 2p": 100}, "shares_of_the_lowest_empty_state_percent": {"Sb 5s": 49, "F 2p": 32, "H 1s": 9, "the rest": 10}}, "structure": {"cell": {"a": 5.09, "b": 8.345, "c": 5.275, "beta": 114.62}, "sites": [["Sb", "2a", 0, 0, 0], ["H", "2d", 0, 0.5, 0.5], ["F", "4i", 0.4188, 0, 0.2628], ["F", "8j", 0.0671, 0.156, 0.7818]], "relaxed_in": "r²SCAN+rVV10", "starting_structure": "a calculated one from the Alexandria database"}, "ground_state": {"method": "r²SCAN+rVV10", "program": "our DFT code", "energy_above_hull_meV_per_atom": 9, "magnetic_order": "none"}, "run_times": {"this_property": ["Our DFT code, r²SCAN+rVV10 single point with density of states (8 atoms, 6×6×6 k-mesh, 2,352-point k-mesh for the density of states): 8 s on 16 vCPUs (AMD EPYC)."]}}